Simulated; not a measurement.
{"formula": "AuSbS", "space_group": "P2_13", "property": "relaxed structure and formation energy", "method": {"name": "r²SCAN", "program": "dft", "known_error": "On compounds other than oxides and halides in our tests, it missed measured formation enthalpies by 0.06 eV per atom and volumes by 1.6% on average. Its competing phases and elements may have used any of our builds. Put on one zero, their energies agreed within 0.13 meV per atom in nine of ten, but about one magnetic run in fifty ended in another state."}, "notes": ["A learned potential took the relaxation's first steps, and DFT finished it. No distortion of lower symmetry was looked for, except any that an order of spins or orbitals brings, so the crystal may be unstable against one.", "The values with spin–orbit coupling rest on a further run, with no atom moved. All the others leave it out.", "The hull is built from a list of measured and predicted phases of these elements, in the same method. Most of those were relaxed by a learned potential and then loosely by DFT, which in a few left the potential's cell as it was.", "In our tests the cohesive energies of 22 transition metals missed by 0.4 eV per atom on average, and a compound carries its elements' errors in proportion.", "The states at the Fermi level are averaged over about 0.1 eV.", "The formation energy is relative to fcc Au, rhombohedral Sb and orthorhombic S₈.", "Our list of phases has no other structure of this formula, so none was compared."], "caution": "Some of these results are doubtful; see the notes after them.", "values": {"formation_energy_eV_per_atom": -0.076, "energy_above_hull_meV_per_atom": 103, "cohesive_energy_eV_per_atom": 3.05, "band_gap_eV": 0.0, "states_at_fermi_level_per_eV_per_atom": 0.62, "unenhanced_sommerfeld_coefficient_mJ_per_K2_per_mol_of_atoms": 1.46, "density_g_per_cm3": 8.44, "volume_Å3_per_atom": 23.02, "magnetic_order": "none", "formation_energy_with_spin_orbit_eV_per_atom": -0.074, "band_gap_with_spin_orbit_eV": 0.0, "states_at_fermi_level_with_spin_orbit_per_eV_per_atom": 0.59, "dimensions_of_bonding": 3, "is_polar": false, "nearest_neighbours_Å": {"Sb–S": 2.45, "Au–S": 2.73}, "neighbours": {"Au": "3 S at 2.73 Å and 3 Sb at 2.75 Å", "Sb": "1 S at 2.45 Å and 3 Au at 2.75 Å [3 more S at 3.66 Å]", "S": "1 Sb at 2.45 Å and 3 Au at 2.73 Å"}, "shortest_distances_of_other_pairs_Å": {"Sb–Sb": 3.99}, "lowest_mixture_of_other_formulas": [{"formula": "Sb2S3", "space_group": "Pnma", "share_of_atoms": 0.556, "formation_energy_eV_per_atom": -0.304, "structure_is_from": "the Materials Project"}, {"formula": "Au", "share_of_atoms": 0.278}, {"formula": "AuSb2", "space_group": "Pa-3", "share_of_atoms": 0.167, "formation_energy_eV_per_atom": -0.059, "structure_is_from": "the Materials Project"}], "energy_above_that_mixture_meV_per_atom": 103}, "structure": {"cell": {"a": 6.512}, "sites": [["Au", "4a", 0.0053, 0.0053, 0.0053], ["Sb", "4a", 0.3836, 0.3836, 0.3836], ["S", "4a", 0.6012, 0.6012, 0.6012]], "relaxed_in": "r²SCAN", "before_relaxation": {"source": "a calculated one from the Alexandria database", "space_group": "P2_13", "cell": {"a": 6.55}, "sites": [["Au", "4a", 0.0085, 0.0085, 0.0085], ["Sb", "4a", 0.3815, 0.3815, 0.3815], ["S", "4a", 0.6013, 0.6013, 0.6013]]}}, "notes_on_the_results": {"notes": ["In a separate calculation of its elastic constants at 0 K, a strain lowered the structure's energy, so it came out mechanically unstable. These values are for it undistorted.", "Through its 3 S, Au shares corners with 6 Au (Au–S–Au 113°). That count leaves out Sb.", "No lower state came from starting with parallel spins."]}, "run_times": {"relaxation_and_ground_state": ["The learned potential PET-MAD, first guess at the structure, which DFT may not use (12 atoms): 12 s on 4 vCPUs (Intel Xeon).", "r²SCAN single point, 5 runs (12 atoms): from 8 s (128 k-points, light settings) to 29 s (128 k-points, spin-polarised, light settings) on 4 vCPUs (Intel Xeon), summing to 81 s.", "r²SCAN relaxation (12 atoms, 128 k-points, 5 steps): 17 s on 4 vCPUs (Intel Xeon).", "r²SCAN single point with band energies (12 atoms, 250 k-points, bands at 58 k-points): 19 s on 16 vCPUs (Intel Xeon).", "r²SCAN single point with density of states (12 atoms, 5×5×5 k-mesh, 10×10×10 k-mesh for the density of states): 16 s on 16 vCPUs (Intel Xeon).", "r²SCAN+SOC single point with density of states (12 atoms, 5×5×5 k-mesh, 10×10×10 k-mesh for the density of states): 19 s on 16 vCPUs (AMD EPYC).", "Together these used 22 vCPU-minutes."]}}